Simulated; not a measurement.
{"formula": "Pd5In2Bi", "space_group": "I4/mmm", "property": "electric field gradients and quadrupole couplings", "method": {"name": "r²SCAN", "program": "our DFT code", "known_error": "In our tests on 74 crystals, 83 quadrupole couplings of various elements lay typically 10% from the measured ones, and within 25% four times in five, though small ones can be far off."}, "notes": ["The gradients are for atoms at rest. Vzz is the tensor's principal value of largest size. A coupling is the size of eQVzz/h, for the isotope's tabulated quadrupole moment Q (Stone, IAEA, INDC(NDS)-0833, 2021, and for Bi arXiv:2503.19488). A site's number counts its element's sites in the structure's order. The gradients are calculated with harder PAW data than usual, which can change the gradients at elements other than Bi by about a tenth.", "Spin–orbit coupling is left out, which can move the gradients at and beside In and Bi. In our tests it moved some heavy elements' by next to nothing, and Bi's in Bi₂Se₃ by over half."], "caution": "Some of these results are doubtful; see the notes after them.", "structure": {"cell": {"a": 4.692, "c": 12.743}, "sites": [["Pd", "2a", 0, 0, 0], ["Pd", "8g", 0, 0.5, 0.1291], ["In", "4e", 0, 0, 0.2377], ["Bi", "2b", 0, 0, 0.5]], "relaxed_in": "r²SCAN", "starting_structure": "a calculated one from the Alexandria database"}, "values": {"sites": {"Pd1": {"Vzz_1e21_V_per_m2": -0.48, "asymmetry": 0.0, "isotope": "105Pd", "quadrupole_coupling_size_MHz": 7.59, "highest_NQR_line_MHz": 2.28}, "Pd2": {"Vzz_1e21_V_per_m2": 3.76, "asymmetry": 0.5, "isotope": "105Pd", "quadrupole_coupling_size_MHz": 60.1, "highest_NQR_line_MHz": 17.3}, "In": {"Vzz_1e21_V_per_m2": null}, "Bi": {"Vzz_1e21_V_per_m2": 12.6, "asymmetry": 0.0, "Vzz_axis": "along c", "isotope": "209Bi", "quadrupole_coupling_size_MHz": 129, "highest_NQR_line_MHz": 21.5}}}, "ground_state": {"method": "r²SCAN", "program": "our DFT code", "energy_above_hull_meV_per_atom": 100, "magnetic_order": "none"}, "notes_on_the_results": {"notes": ["In 10²¹ V/m², Vzz comes out as +0.18 (asymmetry 0.00) at In. That isn't given as a value, since it changes much with the k-points.", "By Löwdin's projections, Bi's p orbital along the axis of Vzz holds 0.95 electrons, and the two across it 1.08 each on average. These counts move charge from anions to cations, so they compare only between sites with like neighbours, and to about 0.03 electron. In our tests an imbalance of under 0.2 electron followed the gradient poorly.", "The gradient at Pd1 and Pd2 is what is left of large parts that cancel. In our repeats of gradients over 0.3 × 10²¹ V/m² that passed our other checks, our DFT code's and VASP's sizes differed by over a quarter at 3 of 36 sites of Pd and 12 of 55 of Pt.", "At Pd1 and Pd2, a coarser mesh of k-points may change the gradient by up to a quarter, or by 0.04 × 10²¹ V/m² where it is small.", "The remaining notes are on the crystal's structure and ground state.", "The crystal's relaxation moved far from the starting structure."]}, "run_times": {"this_property": ["Our DFT code, r²SCAN single point with electric field gradients (8 atoms, 3,087 k-points, 800 eV cutoff): 57 s on 16 vCPUs (Intel Xeon).", "Our DFT code, r²SCAN single point with electric field gradients (8 atoms, 1,600 k-points, 800 eV cutoff): 1.7 min on 4 vCPUs (Intel Xeon).", "Our DFT code, r²SCAN single point (8 atoms, 800 k-points): 43 s on 4 vCPUs (Intel Xeon).", "Together these used 25 vCPU-minutes."]}}